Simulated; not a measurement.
{"formula": "TaPt5Zn4", "space_group": "P4/mmm", "property": "orbital make-up of the electronic states", "method": {"name": "r²SCAN, with Löwdin's projections of the states", "program": "our DFT code", "known_error": "In our tests on 61 crystals, our DFT code and VASP agreed within 0.05 eV on a centre and 1 point on a share nine times in ten, but another choice of orbitals often changes a share by 10 to 60% of itself, and typically moves a centre by 0.1 eV, or by 0.3 for an early metal's d and 0.7 for a metal's p."}, "notes": ["Our DFT code projects the states on free atoms' orbitals, made orthogonal by Löwdin's method, and our own script averages over energy, so counts and shares are approximate.", "A shell's centre is the mean energy of the middle 80% of its filled states, over all its element's atoms, and its marks are the means around their 10% and 90% points. Its count includes its share of the bonds, so a formally empty shell has one too.", "In our tests against measurement (in arXiv:1505.05245 and arXiv:2007.11150), r²SCAN put the d states of Zn and Cd 1.6 to 3.2 eV too high.", "Energies are from the Fermi level, and states are counted down to −12 eV, or −17 for Ta 5d and Zn 3d. A shell may have gaps between its marks, so its centre is a mean and needn't be a level. Weight in a distant band can pull a mark far out, and the centre too.", "Densities of states are of both spins, and are converged to about 5%, except beside narrow peaks and in dips. Those at the Fermi level are averaged over about 0.1 eV, so beside a steep edge they take in its tail.", "The rest of the states lies in shells that aren't named, such as most elements' outer s, or in no orbital, as between the atoms. Most metals' empty p shells aren't projected on, so their neighbours' counts and shares take in part of that weight.", "These states are calculated without spin–orbit coupling, which would split Pt 5d and Ta 5d."], "values": {"filled_shells": {"Ta 5d": {"electrons_per_atom": 4.0, "centre_eV": -2.99, "lower_mark_eV": -6.0, "upper_mark_eV": -0.4}, "Pt 5d": {"electrons_per_atom": 9.2, "centre_eV": -3.67, "lower_mark_eV": -6.3, "upper_mark_eV": -1.7}, "Zn 3d": {"electrons_per_atom": 10.0, "centre_eV": -7.47, "lower_mark_eV": -8.0, "upper_mark_eV": -6.3}}, "states_at_the_fermi_level_per_eV_per_atom": 0.29, "mean_states_per_eV_per_atom_in_ranges_from_the_fermi_level": {"−1.5 to 0 eV": 0.4, "−0.3 to 0 eV": 0.32, "0 to 0.3 eV": 0.28, "0 to 1.5 eV": 0.34}, "shares_at_the_fermi_level_percent": {"Pt 5d": 33, "Ta 5d": 28, "Zn 3d": 1, "the rest": 38}, "states_at_the_fermi_level_per_eV_per_atom_of_its_element": {"Ta 5d": 0.82, "Pt 5d": 0.19, "Zn 3d": 0.009}}, "structure": {"cell": {"a": 2.849, "c": 17.945}, "sites": [["Ta", "1a", 0, 0, 0], ["Pt", "1d", 0.5, 0.5, 0.5], ["Pt", "2h", 0.5, 0.5, 0.1087], ["Pt", "2h", 0.5, 0.5, 0.3055], ["Zn", "2g", 0, 0, 0.2095], ["Zn", "2g", 0, 0, 0.4028]], "relaxed_in": "r²SCAN", "starting_structure": "a calculated one from the Alexandria database"}, "ground_state": {"method": "r²SCAN", "program": "our DFT code", "energy_above_hull_meV_per_atom": 8, "magnetic_order": "none"}, "notes_on_the_results": {"notes": ["Within 1.5 eV of the Fermi level the density of states, per eV and atom and averaged over about 0.1 eV, is highest (0.54) at the lower end of that range. Within 1.5 eV of the Fermi level it is lowest (0.27) at +0.35 eV."]}, "run_times": {"this_property": ["Our DFT code, r²SCAN single point with density of states (10 atoms, 432 k-points, 2,116-point k-mesh for the density of states): 19 s on 16 vCPUs (AMD EPYC)."]}}